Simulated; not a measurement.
{"formula": "Cd4OF6", "space_group": "P4_2/nmc", "property": "elastic stiffness", "method": {"name": "r²SCAN, from the stresses under strains of about 1% with the atoms relaxed, at 0 K", "program": "dft", "known_error": "In our tests of r²SCAN on semiconductors and insulators without moments, the bulk modulus was typically 6% from the measured one (167 crystals), and the shear modulus 4%, mostly too high (57)."}, "notes": ["The constants are the independent ones, in Voigt's notation, with x along a and y in the plane of a and b.", "The first three moduli are a polycrystal's, as Hill's means of Reuss's and Voigt's bounds, and they give the sound speeds and the Debye temperature. The hydrostatic bulk modulus is a single crystal's, in the limit of zero pressure. The minimum conductivity is Cahill's estimate of what vibrations alone would carry in the same solid fully disordered, at high temperature, and isn't the crystal's.", "An elastically stable crystal can still have unstable vibrations.", "The remaining notes are on the crystal's structure and ground state.", "The gap of an oxide of Zn, Cd, In or tetravalent Sn in r²SCAN is often half the real one."], "caution": "The crystal's structure or ground state is in some doubt; see the notes after the results.", "values": {"bulk_modulus_GPa": 106, "shear_modulus_GPa": 32.7, "young_modulus_GPa": 89.0, "poisson_ratio": 0.36, "elastically_stable": true, "elastic_constants_GPa": {"C11": 146, "C12": 91.2, "C13": 81.9, "C33": 154, "C44": 32.0, "C66": 36.9}, "density_g_per_cm3": 6.31, "hydrostatic_bulk_modulus_GPa": 106, "bulk_modulus_bounds_GPa": [106, 106], "shear_modulus_bounds_GPa": [32.5, 32.9], "universal_anisotropy_index": 0.06, "bulk_over_shear_modulus": 3.25, "young_moduli_along_x_y_z_GPa": [80.5, 80.5, 97.2], "linear_compressibilities_along_x_y_z_per_TPa": [3.11, 3.11, 3.19], "longitudinal_sound_speed_km_per_s": 4.87, "transverse_sound_speed_km_per_s": 2.28, "mean_sound_speed_km_per_s": 2.56, "debye_temperature_K": 318, "minimum_lattice_thermal_conductivity_W_per_m_K": 0.91}, "structure": {"origin_choice": 2, "cell": {"a": 7.508, "c": 5.411}, "sites": [["Cd", "8g", 0.25, 0.002, 0.053], ["O", "2a", 0.75, 0.25, 0.75], ["F", "4d", 0.25, 0.25, 0.3232], ["F", "8f", 0.5372, 0.4628, 0.25]], "relaxed_in": "r²SCAN", "starting_structure": "a measured one from the Crystallography Open Database"}, "ground_state": {"method": "r²SCAN", "program": "dft", "energy_above_hull_meV_per_atom": 0, "magnetic_order": "none"}, "notes_on_the_results": {"notes": ["The remaining notes are on the crystal's structure and ground state.", "Learned potentials relaxed some other structures of this formula and put them higher, and DFT didn't calculate them, so one may still be lower."]}, "run_times": {"this_property": ["r²SCAN relaxation in a fixed cell for the elastic constants, 4 runs (22 atoms, 72 k-points, 4 steps): 32 s to 2.5 min each on 4 vCPUs, summing to 4.4 min."]}}